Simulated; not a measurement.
{"formula": "NaLi2BP2O8", "space_group": "P-1", "property": "spin–orbit splittings at the band edges", "method": {"name": "r²SCAN with spin–orbit coupling", "program": "dft", "known_error": "In our tests on 11 semiconductors with no atom heavier than tellurium, r²SCAN's split-off energies were typically 5% under the measured ones (in Carrier and Wei, arXiv:cond-mat/0403409), while its gaps are usually too narrow, and its spin splittings have had only one test against measurement (Sakano et al., arXiv:1205.3005)."}, "notes": ["The bands, and so the gap, were made self-consistent with spin–orbit coupling, with no atom moved.", "The crystal has an inversion, which with time reversal keeps every level twofold, so no band's spins are split.", "The remaining notes are on the crystal's structure and ground state.", "The gap in r²SCAN is typically 20 to 30% too narrow, by our tests."], "structure": {"cell": {"a": 5.422, "b": 7.381, "c": 7.983, "alpha": 76.73, "beta": 70.82, "gamma": 87.43}, "sites": [["Na", "2i", 0.2458, 0.1185, 0.2435], ["Li", "2i", 0.1905, 0.4984, 0.3575], ["Li", "2i", 0.3563, 0.4683, 0.9038], ["B", "2i", 0.2489, 0.0469, 0.7339], ["P", "2i", 0.1224, 0.7731, 0.0465], ["P", "2i", 0.3543, 0.7502, 0.5542], ["O", "2i", 0.0034, 0.8622, 0.2163], ["O", "2i", 0.0867, 0.2865, 0.0161], ["O", "2i", 0.1437, 0.6243, 0.555], ["O", "2i", 0.2243, 0.9348, 0.6074], ["O", "2i", 0.3001, 0.6213, 0.0961], ["O", "2i", 0.3032, 0.9322, 0.8935], ["O", "2i", 0.4672, 0.1827, 0.649], ["O", "2i", 0.487, 0.3347, 0.3243]], "relaxed_in": "r²SCAN", "starting_structure": "a measured one from the Crystallography Open Database"}, "values": {"r²SCAN_gap_without_the_coupling_eV": 6.77, "r²SCAN_gap_with_the_coupling_eV": 6.77, "valence_top_at": "Γ", "conduction_bottom_at": "Γ", "valence_spin_splitting_meV": 0, "valence_spin_splitting_coefficient_α_eV_Å": 0, "conduction_spin_splitting_meV": 0, "conduction_spin_splitting_coefficient_α_eV_Å": 0}, "ground_state": {"method": "r²SCAN", "program": "dft", "energy_above_hull_meV_per_atom": 0, "magnetic_order": "none"}, "notes_on_the_results": {"notes": ["Without the coupling, neither edge is a threefold level that lies clear of the other bands, so no split-off energy is given."]}, "run_times": {"this_property": ["r²SCAN+SOC single point with band energies (28 atoms, 45 k-points, with a search for the band edges over many further k-points): 21 s on 16 vCPUs (AMD EPYC)."]}}